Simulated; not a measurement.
{"formula": "BaSn2O3", "space_group": "Pca2_1", "property": "band gap", "method": {"name": "HSE06, without phonons or spin–orbit coupling, but for the values that name the coupling", "program": "dft", "known_error": "In our tests on 31 oxides and halides of Zn, Cd, Ga, In, Ge, Sn or Sb, HSE06's gap was nearly always narrower than the measured one, by 0.55 eV on average."}, "notes": ["HSE06's band edges were sought on its k-mesh, at points where the ground state's bands lie at or near their edges, and where its own levels pointed to a narrower gap. So a place that symmetry doesn't fix is usually taken from those bands, and is only rough.", "The change that spin–orbit coupling makes to the gap is from HSE06 made self-consistent with it.", "Coordinates of k are in the reciprocal axes of the conventional cell."], "caution": "The crystal's structure or ground state is in some doubt; see the notes after the results.", "values": {"band_gap_eV": 1.88, "gap_type": "indirect, but nearly direct", "valence_top_at": "near k = (0.33, 0.5, 0.13)", "conduction_bottom_at": "near k = (0.39, 0.5, 0)", "least_direct_gap_eV": 1.9, "least_direct_gap_at": "near k = (0.39, 0.5, 0)", "band_gap_with_spin_orbit_eV": 1.86, "least_direct_gap_with_spin_orbit_eV": 1.89}, "structure": {"cell": {"a": 9.573, "b": 8.54, "c": 5.75}, "sites": [["Ba", "4a", 0.0877, 0.1198, 0], ["Sn", "4a", 0.1219, 0.408, 0.5227], ["Sn", "4a", 0.1912, 0.7352, 0.9356], ["O", "4a", -0.005, 0.8115, 1.0307], ["O", "4a", 0.2033, 0.8937, 0.6569], ["O", "4a", 0.2586, 0.309, 0.7599]], "relaxed_in": "r²SCAN+rVV10", "starting_structure": "a calculated one from the Open Quantum Materials Database"}, "ground_state": {"method": "r²SCAN+rVV10", "program": "dft", "energy_above_hull_meV_per_atom": 140, "band_gap_eV": 1.51, "band_gap_with_spin_orbit_eV": 1.5, "magnetic_order": "none"}, "notes_on_the_results": {"notes": ["At their nearest, the two edges' k-points lie 0.15 Å⁻¹ apart.", "The remaining notes are on the crystal's structure and ground state.", "The crystal's relaxation moved far from the starting structure.", "Another structure of this formula, one from OQMD in space group C2/c, lies 28 meV per atom below the crystal."]}, "run_times": {"this_property": ["HSE06 single point with band energies, 2 runs (24 atoms): 40 s (12 k-points, bands at 3 k-points) and 75 s (24 k-points, bands at 6 k-points) on 16 vCPUs (Intel Xeon).", "HSE06+SOC single point with band energies (24 atoms, 12 k-points, bands at 3 k-points): 5.0 min on 32 vCPUs (Intel Xeon).", "Together these used 3.2 vCPU-hours."]}}